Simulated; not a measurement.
{"formula": "Co2RhS4", "space_group": "C2/m", "property": "relaxed structure and formation energy", "method": {"name": "r²SCAN", "program": "dft", "known_error": "On magnetic metals in our tests, it missed measured formation enthalpies by 0.08 eV per atom and volumes by 2% on average. Its competing phases and elements may have used any of our builds. Put on one zero, their energies agreed within 0.13 meV per atom in nine of ten, but about one magnetic run in fifty ended in another state."}, "notes": ["A learned potential took the relaxation's first steps, and DFT finished it. No distortion of lower symmetry was looked for, except any that an order of spins or orbitals brings, so the crystal may be unstable against one.", "The hull is built from a list of measured and predicted phases of these elements, in the same method. Most of those were relaxed by a learned potential and then loosely by DFT, which in a few left the potential's cell as it was.", "In our tests the cohesive energies of 22 transition metals missed by 0.4 eV per atom on average, and a compound carries its elements' errors in proportion.", "The states at the Fermi level are averaged over about 0.1 eV.", "A label such as S1 counts that element's sites, in the structure's order.", "The formation energy is relative to ferromagnetic fcc Co (lower in r²SCAN than its usual form), fcc Rh and orthorhombic S₈."], "caution": "Some of these results are doubtful; see the notes after them.", "values": {"formation_energy_eV_per_atom": -0.483, "energy_above_hull_meV_per_atom": 92, "cohesive_energy_eV_per_atom": 4.3, "band_gap_eV": 0.0, "states_at_fermi_level_per_eV_per_atom": 0.33, "unenhanced_sommerfeld_coefficient_mJ_per_K2_per_mol_of_atoms": 0.79, "density_g_per_cm3": 5.63, "volume_Å3_per_atom": 14.71, "magnetic_order": "antiferromagnetic", "kind_of_order_is_decided_in_this_method": false, "net_moment_μB_per_formula_unit": 0.0, "dimensions_of_bonding": 3, "is_polar": false, "nearest_neighbours_Å": {"Co–S": 2.2, "Rh–S": 2.39}, "neighbours": {"Co": "6 S at 2.20 to 2.40 Å and 1 Rh at 2.83 Å [CoS₆ octahedron, angles 81 to 100°]", "Rh": "6 S (2 at 2.39 and 4 at 2.40 Å) and 2 Co at 2.83 Å [RhS₆ octahedron, angles 86 to 94°]", "S1": "3 Co (2 at 2.20 and 1 at 2.24 Å) and 1 Rh at 2.39 Å", "S2": "3 Co (1 at 2.27 and 2 at 2.40 Å) and 2 Rh at 2.40 Å"}, "shortest_distances_of_other_pairs_Å": {"Co–Co": 3.17, "Rh–Rh": 3.36}, "lowest_mixture_of_other_formulas": [{"formula": "Co3S4", "space_group": "Fd-3m", "share_of_atoms": 0.5, "formation_energy_eV_per_atom": -0.541, "structure_is_from": "the Materials Project"}, {"formula": "CoRh2S4", "space_group": "Fd-3m", "share_of_atoms": 0.5, "formation_energy_eV_per_atom": -0.61, "structure_is_from": "the Materials Project"}], "energy_above_that_mixture_meV_per_atom": 92}, "structure": {"cell": {"a": 11.902, "b": 3.357, "c": 5.785, "beta": 116.96}, "sites": [["Co", "4i", 0.2662, 0, 0.2849], ["Rh", "2a", 0, 0, 0], ["S", "4i", 0.1324, 0, 0.4586], ["S", "4i", 0.3602, 0, 0.0194]], "relaxed_in": "r²SCAN", "before_relaxation": {"source": "a calculated one from the Alexandria database", "space_group": "C2/m", "cell": {"a": 11.825, "b": 3.379, "c": 5.813, "beta": 116.86}, "sites": [["Co", "4i", 0.2677, 0, 0.2893], ["Rh", "2a", 0, 0, 0], ["S", "4i", 0.1303, 0, 0.4601], ["S", "4i", 0.3579, 0, 0.0168]]}}, "notes_on_the_results": {"notes": ["Through its 6 S, Co shares a face with 1 Rh, edges with 6 Co, and corners with 6 Rh. Through its 6 S, Rh shares faces with 2 Co, edges with 2 Rh, and corners with 12 Co.", "Another structure of this formula, one from the Materials Project in space group Imma, lies 86 meV per atom below the crystal. That structure has a formation energy of −0.569 eV per atom and 16.0 Å³ per atom, and is listed with 14 atoms in its primitive cell. On its own mesh of k-points, that structure's gap is 0.4 eV in r²SCAN (a full calculation may find another magnetic order, and a gap that differs by about 1 eV).", "The magnetic order is undecided, since the lowest states are too close to rank with confidence. DFT often gives a metal weak moments that the real one lacks, so this one's may not be real."]}, "run_times": {"relaxation_and_ground_state": ["The learned potential PET-OMat, first guess at the structure, which DFT may not use (7 atoms): 5 s on 4 vCPUs (Intel Xeon).", "r²SCAN single point, 10 runs (7 atoms): from 8 s (432 k-points, light settings) to 47 s (324 k-points, spin-polarised, light settings) on 4 vCPUs, summing to 3.5 min.", "r²SCAN single point, 12 runs: from 9 s (7 atoms, 960 k-points) to 34 s (14 atoms, 216 k-points, spin-polarised, light settings) on 16 vCPUs (Intel Xeon), summing to 3.7 min.", "r²SCAN relaxation, 5 runs: from 9 s (7 atoms, 384 k-points, 6 steps) to 45 s (14 atoms, 225 k-points, spin-polarised, 9 steps) on 16 vCPUs, summing to 2.3 min.", "r²SCAN single point (7 atoms, 288 k-points, spin-polarised, light settings): 5.7 min on 4 vCPUs (AMD EPYC).", "r²SCAN single point (14 atoms, 150 k-points, spin-polarised, light settings): 28 s on 16 vCPUs (Intel Xeon).", "r²SCAN single point with band energies (14 atoms, 512 k-points, bands at 333 k-points, spin-polarised): 60 s on 16 vCPUs (Intel Xeon).", "Together these used 2.6 vCPU-hours."]}}